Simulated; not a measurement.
{"kind": "the pinning of a ferroelectric domain wall by a point defect", "material": "HfO₂", "phase": "the polar orthorhombic phase (Pca2₁), with its long axis a, its polar and spacer layers of oxygen stacked along b, and its polar axis c. Its non-polar parent is taken as the cubic fluorite", "condition": "a bulk crystal strained across its polar axis, by −2% in both directions, with c relaxed, as in a film", "wall": "180° wall on (010), with the tetragonal pattern reversed and the polar layers in register, which is locally Pbca", "domains": "B is A under the operation (a,b,−c) about a cation's site of the cubic fluorite. The tetragonal pattern is the oxygen columns' alternating shift along a.", "route": "As the wall moves, the threefold oxygens pass through the cations' plane, into the next tetrahedron along c. A layer that is half switched shears towards the monoclinic phase, and isn't counted as a form of this wall.", "defect": "Zr in place of Hf, neutral", "site": "at (0, 0, 0) of the non-polar parent's cell", "method": "Plane-wave PAW DFT at 0 K, with no applied field and no zero-point energy, in our DFT code, whose builds are named with the runs below. The main method is r²SCAN+rVV10, on whose forces the structures were relaxed. The periodic cell has 168 sites and two walls, and is 34 Å long. Its vectors are held at the clean cell's, midway through a step. The defect repeats every 7.2 Å along the wall, one to 52 Å², and every energy is for that area. One wall was put at 4 places, 4.9 Å apart. At each, the defect began on its own site, wherever the switching had carried that, and its diffusion wasn't searched. Deep in a domain the defect lies 11.1 Å or more from either wall. Each time DFT relaxed it, the learned potential PET-MAD then relaxed 11 shaken copies, and DFT tried the lowest other forms that it found, and those from the wall's other places, if any. PET-MAD also relaxed up to 12 starts each time with one nearby oxygen moved by about 1 Å. DFT tried up to three low forms from those, and any like forms from the other places, short of a hop, which lowered none of the structures. A wall's stated distance leaves out any slide or lean of under a fifth of a step. At its lowest place, the host's moves and any empty site count from a clean cell whose wall lies only about there, which can shift them by 0.1 Å or more. A climbing elastic band joins each place to the next. It began on the clean wall's path, and on another too where PET-MAD found a lower one from other orders of the moving rows. The values in r²SCAN, PBEsol, LDA and HSE06 are single points on the main method's structures, stretched to each one's own lattice, which tend to agree better than separate relaxations would. Our DFT code's energies are on a shifted 2×2×1 k-mesh, at a cutoff of 540 eV (510 in HSE06). Its search for lower electronic states was on for each of those points, which were closed shells, without spin.", "numerical_checks": "For 55 cases in AlN, GaN and ZnO, a cell of 1.5 or 2 times the area, with longer columns, changed 54 bindings by 0.012 eV on average (7% of their mean size, and 0.15 eV at most, though some under 0.04 eV rose by half or more), and one by 0.22 eV, or 46% (GaN's N vacancy with a charge of +3, which took another form in the wider cell). But the barrier through the defect, less the clean wall's, fell in 46 of the 47 that have one, on average by about 100% of its mean size, and in nine enough to change its sign. For three defects in PbTiO₃, at 2.25 times the area, those two changes were 27% and 87%. For six at HfO₂'s Pbca wall, at twice the area, they were 7% and 104%, and for a charged vacancy the second changed sign. At another of HfO₂'s (010) walls three bindings fell by 8 to 38%, most for a charged vacancy that had held the wall partway through a step. So barriers, and such bindings, hold only for the cell that is named. Other walls of fluorites, and the niobates, hadn't been compared so. In 16 cases VASP's bindings on the same structures differed by 4% on average. Three times as many shaken copies changed none of 15 defects in AlN, HfO₂ and PbTiO₃ by over 1 meV, but shakes can miss a lower form altogether. Only fluorites can have had such starts, and the method says if they did. ", "series": ["The 180° wall on (010), with the tetragonal pattern reversed and the polar layers in register, which is locally Pbca, moving so that the threefold oxygens pass through the cations' plane, into the next tetrahedron along c, in HfO₂, a bulk crystal strained across its polar axis, by −2% in both directions, with c relaxed, as in a film, with a defect at (0, 0, 0) of the non-polar parent's cell, in a supercell of 168 sites, changing the defect", "The 180° wall on (010), with the tetragonal pattern reversed and the polar layers in register, which is locally Pbca, moving so that the threefold oxygens pass through the cations' plane, into the next tetrahedron along c, in HfO₂, with Zr in place of Hf, neutral, at (0, 0, 0) of the non-polar parent's cell, changing the biaxial strain"], "lab_check": "No measured wall energy, barrier or binding energy was found for HfO₂ or ZrO₂, so these values are unchecked. Of the first twelve 180° walls calculated in Hf₀.₅Zr₀.₅O₂, the main method's lowest is the one that is locally Pbca, which is the one that has been imaged (PMC8814215). That is a weak test, since earlier calculations agree. A preprint's line scans find more La at two of HfO₂'s walls than in the domains (arXiv:2603.15041), and our mark, set beforehand, was that La paired with a vacancy binds by over 0.05 eV at more than half of the walls. It does so at four of the six that were calculated, one of them by only 0.07 eV, and the other two give no binding, since the vacancy hops. That too is weak, as it tests only a sign, and our rule for telling a hop was settled after those runs.", "frame": "The wall lies in the xy plane, with the domain A above it and B below, and a step moves it upwards, so that B grows. From the non-polar parent, A's cations are shifted against its anions towards +x, and B's towards −x, and at a 90° wall both towards +z as well. A row is a line of atoms along x.", "meanings": "The binding energy is how far the lowest of the wall's places lies below the defect deep in the domain that it prefers. It's about zero or negative for a defect that repels the wall. The highest climb is the largest rise from any place to a later one as the wall passes, where steps beyond those calculated are taken to have the clean barrier.", "binding_energy_eV": {"r²SCAN+rVV10": 0.002, "r²SCAN": 0.002, "PBEsol": 0.001, "LDA": 0.001, "HSE06": 0.001}, "energy_deep_in_B_less_that_deep_in_A_eV": {"r²SCAN+rVV10": 0.0, "r²SCAN": 0.0, "PBEsol": 0.0, "LDA": 0.0, "HSE06": -0.001}, "clean_wall's_barrier_eV": {"r²SCAN+rVV10": 0.739, "r²SCAN": 0.758, "PBEsol": 0.724, "LDA": 0.775, "HSE06": 0.831}, "barrier_of_the_step_through_the_defect_upwards_and_downwards_eV": {"r²SCAN+rVV10": [0.748, 0.738], "r²SCAN": [0.769, 0.76], "PBEsol": [0.731, 0.723], "LDA": [0.783, 0.774], "HSE06": [0.835, 0.829]}, "highest_climb_to_pass_the_defect_upwards_and_downwards_eV": {"r²SCAN+rVV10": [0.75, 0.749], "r²SCAN": [0.769, 0.767], "PBEsol": [0.733, 0.733], "LDA": [0.785, 0.785], "HSE06": [0.838, 0.837]}, "agreement": "Every method puts the defect's binding energy to the wall within 0.02 of zero. Every method puts the barrier of the step through the defect, as the mean of its two directions, less the clean wall's within 0.02 of zero. Every method puts the highest climb to pass the defect, in the harder direction, less the clean wall's barrier within 0.02 of zero.", "as_the_wall_passes": {"states": ["defect deep in A", "wall 8.6 Å below the defect", "top of band 1", "wall 3.7 Å below the defect", "top of band 2", "wall 1.2 Å above the defect", "top of band 3", "wall 6.1 Å above the defect", "defect deep in B"], "energies_eV": {"r²SCAN+rVV10": [0.0, 0.0, 0.735, -0.002, 0.746, 0.008, 0.749, 0.001, 0.0], "r²SCAN": [0.0, -0.001, 0.754, -0.002, 0.767, 0.007, 0.767, 0.001, 0.0], "PBEsol": [0.0, 0.0, 0.721, -0.001, 0.73, 0.007, 0.732, 0.001, 0.0], "LDA": [0.0, 0.0, 0.771, -0.001, 0.782, 0.008, 0.784, 0.001, 0.0], "HSE06": [0.0, -0.001, 0.828, -0.001, 0.834, 0.005, 0.836, 0.0, -0.001]}}, "in_r²SCAN+rVV10": {"clean_wall_energy_mJ_per_m2": -79, "single_domain": {"lattice_Å": {"a": 5.127, "b": 4.917, "c": 5.111}, "tensile_stress_GPa": {"a": -11.0, "b": -10.3, "c": 0.0}, "change_of_polarisation_as_the_wall_passes_by_Berry_phases_µC_per_cm2": 133.8}, "deep_in_A": {"Zr in place of Hf": {"distances_to_the_nearest_counter_ions_Å": [2.01, 2.1, 2.11, 2.16, 2.18, 2.18, 2.22, 3.26], "Bader_charge": 2.69}, "furthest_move_of_a_host_atom": "O, by 0.02 Å"}, "deep_in_B": {"Zr in place of Hf": {"distances_to_the_nearest_counter_ions_Å": [2.01, 2.1, 2.11, 2.16, 2.18, 2.18, 2.22, 3.26], "Bader_charge": 2.69}, "furthest_move_of_a_host_atom": "O, by 0.02 Å"}, "at_the_lowest_of_the_wall's_places": {"Zr in place of Hf": {"distances_to_the_nearest_counter_ions_Å": [2.02, 2.1, 2.11, 2.16, 2.18, 2.19, 2.21, 3.3], "Bader_charge": 2.69}, "furthest_move_of_a_host_atom": "O, by 0.02 Å"}}, "from_the_last_filled_level_to_the_first_empty_one_on_the_k-mesh_deep_in_A_deep_in_B_and_at_the_lowest_place_eV": {"r²SCAN+rVV10": [5.06, 5.06, 5.01], "HSE06": [6.2, 6.2, 6.15], "with_the_walls_and_no_defect": {"r²SCAN+rVV10": 5.1, "HSE06": 6.25}}, "structure_in_r²SCAN+rVV10": {"about": "The atoms within 3.9 Å of the defect at the lowest of the wall's places, in Å from it.", "atoms": ["Zr 0.000 0.000 0.000", "O 0.667 -0.802 -1.730", "O 0.653 1.765 -0.927", "O -1.285 -1.407 0.918", "O 1.281 1.069 1.373", "O 1.281 -1.506 0.918", "O -1.926 0.471 -0.923", "O -1.284 1.168 1.370", "O -1.889 -2.094 -1.713", "O 3.200 0.469 -0.923", "Hf 2.553 2.221 0.007", "O 0.670 -0.822 3.217", "Hf -2.560 2.220 0.006", "Hf -0.002 -2.562 2.274", "Hf -0.002 2.568 2.271", "Hf 2.555 -0.341 2.272", "Hf -2.559 -0.340 2.272", "O 0.643 -3.364 -0.921", "Hf 0.012 -2.557 -2.648", "Hf -2.546 -0.349 -2.646", "Hf 0.012 2.574 -2.648", "Hf 2.571 -0.349 -2.647", "Hf 2.551 -2.907 0.006", "O -1.217 1.047 -3.523", "Hf -2.559 -2.905 0.007"]}, "run_times": ["r²SCAN+rVV10 relaxation of the unit cell in our DFT code, with starts or steps proposed by the learned potential PET-MAD, and its Berry phases, 2 runs (12 atoms): 73 to 84 s each on 8 vCPUs (AMD EPYC).", "r²SCAN+rVV10 relaxations and elastic bands of a clean wall in our DFT code, with starts or steps proposed by the learned potential PET-MAD and a rough term for long-range fields (84 atoms): 1,574 s on 16 vCPUs (Intel Xeon).", "r²SCAN+rVV10 single points in our DFT code, with a search for lower electronic states, 3 runs (84 to 168 atoms): 430 to 4,513 s each on 16 vCPUs (AMD EPYC, Intel Xeon).", "r²SCAN+rVV10 relaxations and elastic bands of the clean wall in the defect's cell, in our DFT code, with starts or steps proposed by the learned potential PET-MAD (168 atoms): 6,698 s on 16 vCPUs (Intel Xeon).", "r²SCAN+rVV10 relaxations of the defect with the wall at one place, in our DFT code, with starts or steps proposed by the learned potential PET-MAD, 6 runs (168 atoms): 144 to 421 s each on 16 vCPUs (AMD EPYC, Intel Xeon).", "r²SCAN+rVV10 relaxations in our DFT code, where the defect's forms at the wall's places differed, from each other's: 6 s on 16 vCPUs (AMD EPYC).", "a search by the learned potential PET-MAD for forms of the defect with one anion moved far, and r²SCAN+rVV10 relaxations in our DFT code of any low ones, 6 runs: 97 to 143 s each on 16 vCPUs (AMD EPYC, Intel Xeon).", "r²SCAN+rVV10 elastic bands of one step of the wall, in our DFT code, with starts or steps proposed by the learned potential PET-MAD, 3 runs (168 atoms): 1,116 to 1,519 s each on 16 vCPUs (AMD EPYC, Intel Xeon).", "r²SCAN relaxation of the unit cell in our DFT code, with starts or steps proposed by the learned potential PET-MAD, and its Berry phases, 2 runs (12 atoms): 61 to 83 s each on 8 vCPUs (AMD EPYC).", "r²SCAN single points in our DFT code, with a search for lower electronic states, 2 runs (168 atoms): 668 to 1,908 s each on 16 vCPUs (AMD EPYC, Intel Xeon).", "PBEsol relaxation of the unit cell in our DFT code, with starts or steps proposed by the learned potential PET-MAD, and its Berry phases, 2 runs (12 atoms): 63 to 74 s each on 8 vCPUs (AMD EPYC).", "PBEsol single points in our DFT code, with a search for lower electronic states, 2 runs (168 atoms): 288 to 1,141 s each on 16 vCPUs (Intel Xeon).", "LDA relaxation of the unit cell in our DFT code, with starts or steps proposed by the learned potential PET-MAD, and its Berry phases, 2 runs (12 atoms): 55 to 128 s each on 8 vCPUs (AMD EPYC).", "LDA single points in our DFT code, with a search for lower electronic states, 2 runs (168 atoms): 174 to 559 s each on 16 vCPUs (AMD EPYC).", "HSE06 relaxation of the unit cell in our DFT code, with starts or steps proposed by the learned potential PET-MAD, 2 runs (12 atoms): 63 to 91 s each on 8 vCPUs (AMD EPYC, Intel Xeon).", "HSE06 single points in our DFT code, with a search for lower electronic states, 2 runs (168 atoms): 5,855 to 10,610 s each on 16 vCPUs (AMD EPYC)."]}